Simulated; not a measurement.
{"formula": "Cu2ZnIn2S5", "space_group": "Cm", "property": "point defect", "of": {"defect": "Pr on In's site", "site": ["In", "2a", 0.5965, 0, 0.6031]}, "method": {"name": "r²SCAN supercell at one k-point, searched from several starting structures in PBEsol, corrected for its size, and set against HSE06's band edges, with the 4f electrons of Pr held in the core, as many as Pr³⁺ has", "program": "VASP 6.6.1, with our DFT code for the band edges and the permittivity, and pydefect 0.10.1 for the correction", "known_error": "This sort of defect wasn't checked systematically, but donors' levels deeper than 0.1 eV were 0.4 eV from measured ones on average, and anion vacancies' 0.6 eV; any level at which the 4f shell of Pr gains or loses an electron is missing, and so is any charge that needs one; formation energies were 0.5 eV off for Schottky and Frenkel pairs, nearly all in halides, and a like calculation of neutral oxygen vacancies was 0.8 eV off."}, "notes": ["The 4f electrons of Pr are held in the core, so any band edge, level or trapping that they would bring is left out.", "An electron that might trap itself beside it wasn't sought. Only the nearest neighbours are listed, so longer bonds may be left out.", "The remaining notes are on the crystal's structure and ground state.", "r²SCAN puts Cu's and Ag's filled d levels too high, so such a compound's gap is typically 0.6 to 1.1 eV too narrow, and can close."], "caution": "Some of these results are doubtful; see the notes after them.", "structure": {"cell": {"a": 20.263, "b": 3.91, "c": 5.477, "beta": 105.68}, "sites": [["Cu", "2a", 0, 0, 0], ["Cu", "2a", 0.1998, 0, 0.2017], ["Zn", "2a", 0.4062, 0, 0.4154], ["In", "2a", 0.5965, 0, 0.6031], ["In", "2a", 0.8025, 0, 0.8183], ["S", "2a", 0.1005, 0, 0.3269], ["S", "2a", 0.3004, 0, 0.5311], ["S", "2a", 0.4963, 0, 0.7749], ["S", "2a", 0.7001, 0, 0.98], ["S", "2a", 0.9073, 0, 0.1755]], "relaxed_in": "r²SCAN", "starting_structure": "a calculated one from the Materials Project"}, "values": {"host_band_gap_eV": 1.16, "stable_charges": [0], "transition_levels": [], "formation_energy_with_fermi_level_at_valence_band_top_eV": {"0": 1.27, "-1": 3.34}, "formation_energy_with_fermi_level_in_mid_gap_eV": 1.27, "growth_for_these_energies": {"favours_the_defect": "most", "chemical_potentials_from_elements_at_0_K_eV": {"Pr": -4.78, "In": -0.94}, "in_equilibrium_with": ["the phases into which the crystal would decompose, in its place", "solid CuInS₂ from the Materials Project", "solid PrCuS₂ from the Materials Project"]}}, "ground_state": {"method": "r²SCAN", "program": "our DFT code", "energy_above_hull_meV_per_atom": 12, "magnetic_order": "none"}, "notes_on_the_results": {"notes": ["Charges from +2 to −2 were calculated, in a supercell of 50 atoms whose images lie 9.5 Å apart. There, at one mean-value k-point, away from Γ, VASP relaxed 18 defect structures with PBEsol, and then, with r²SCAN, the best at each charge that the defect held. A relaxation stops, often at its first step in the second functional, once it is predicted to gain under 4 meV more in the first or 8 meV in the second, and that gain is counted. One that runs out of steps may have up to 50 meV left. The size correction (after Kumagai and Oba) uses a static permittivity of 10.5 to 10.9 by axis, from our DFT code's perturbation theory with r²SCAN. That functional gives this crystal a direct gap of only 0.32 eV, so the permittivity is a rough one, from a coarse k-mesh that avoids the points of high symmetry. Of two sites it is on the one that is lowest at a charge of 0, by 0.08 eV in PBEsol. Its other charges were started only there, and on another site its levels may differ.", "Aligned by the mean electrostatic potential, HSE06's valence-band top lies 0.69 eV below r²SCAN's, and its conduction-band bottom 0.13 eV above r²SCAN's, whose gap is 0.33 eV with the supercell's settings. Unless it is said below, a deep level stays put while those edges move, so its depth changes by that edge's shift.", "The defect is neutral at every Fermi level, with no level in the gap.", "At a charge of 0, it has 4 S at 2.68 to 2.74 Å, where In had 4 S at 2.46 to 2.51 Å.", "These energies put the crystal 12 meV per atom above its competing phases of other formulas, which is within the functional's error, so it is taken as level with them, which narrows the chemical potentials' range or fixes them.", "With the Fermi level at the valence-band top, the formation energy is 4.99 eV at a charge of −2. By these runs that charge is never stable, and in a larger cell the defect may not keep it."]}, "run_times": {"this_property": ["Our DFT code, r²SCAN single point (10 atoms, 48 k-points): 11 s on 4 vCPUs (Intel Xeon 6975P-C).", "Our DFT code, HSE06 single point (10 atoms, 100 k-points): 2.9 min on 16 vCPUs (AMD EPYC).", "Our DFT code, r²SCAN single point with band energies (10 atoms, 100 k-points, bands at 4 k-points): 15 s on 4 vCPUs (AMD EPYC).", "Our DFT code, r²SCAN DFPT permittivity and Born charges with their ground state (10 atoms, 48 k-points): 2.2 min on 16 vCPUs (AMD EPYC).", "Our DFT code, r²SCAN DFPT Γ-point phonons with their ground state (10 atoms, 48 k-points): 14 min on 16 vCPUs (AMD EPYC).", "pydefect, finite-size charge corrections, 17 runs: 2 to 3 s each on 4 vCPUs, summing to 37 s.", "Its runs, timed or not, include those on the perfect crystal, and any on an element, but not those behind its hull of competing phases."]}}